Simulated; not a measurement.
{"formula": "MoFeSi", "space_group": "Pnma", "property": "band gap", "method": {"name": "HSE06, without phonons or spin–orbit coupling", "program": "dft", "known_error": "In our tests HSE06 closed several narrow gaps, of up to 0.3 eV, and an optical one of 0.75 eV. A zero can also be false where the real crystal has a lower symmetry."}, "notes": ["The remaining notes are on the crystal's structure and ground state.", "r²SCAN puts the magnetic metals Cr, Fe and Co too low in energy beside many of their compounds, so one that has been made can seem unstable, most of all where that element is among its competing phases.", "r²SCAN can give a metal moments that are too large, or that the real one lacks, and can choose the wrong order."], "caution": "The crystal's structure or ground state is in some doubt; see the notes after the results.", "values": {"band_gap_eV": 0.0}, "structure": {"cell": {"a": 6.227, "b": 3.366, "c": 7.47}, "sites": [["Mo", "4c", 0.0377, 0.25, 0.1671], ["Fe", "4c", 0.1352, 0.25, 0.5597], ["Si", "4c", 0.2593, 0.25, 0.8646]], "relaxed_in": "r²SCAN", "starting_structure": "a calculated one from the Open Quantum Materials Database"}, "ground_state": {"method": "r²SCAN", "program": "dft", "energy_above_hull_meV_per_atom": 31, "band_gap_eV": 0.0, "magnetic_order": "antiferromagnetic"}, "notes_on_the_results": {"notes": ["The remaining notes are on the crystal's structure and ground state.", "The crystal lies 31 meV per atom above another structure of this formula, one from our own calculations in space group Cmcm.", "In its magnetic order, a distortion shifts atoms by up to 0.02 Å, which is averaged out in the structure that is given."]}, "run_times": {"this_property": ["HSE06 single point with band energies (24 atoms, 64 k-points, bands at 9 k-points, spin-polarised): 2.0 min on 32 vCPUs (AMD EPYC).", "HSE06 single point (24 atoms, 64 k-points, spin-polarised): 2.0 min on 16 vCPUs (AMD EPYC).", "Together these used 97 vCPU-minutes."]}}